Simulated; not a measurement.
{"formula": "Cs3AcAs2O6", "space_group": "P-3m1", "property": "spin–orbit splittings at the band edges", "method": {"name": "r²SCAN with spin–orbit coupling", "program": "dft", "known_error": "In our tests on 11 semiconductors with no atom heavier than tellurium, r²SCAN's split-off energies were typically 5% under the measured ones (in Carrier and Wei, arXiv:cond-mat/0403409), while its gaps are usually too narrow, and its spin splittings have had only one test against measurement (Sakano et al., arXiv:1205.3005)."}, "notes": ["The bands, and so the gap, were made self-consistent with spin–orbit coupling, with no atom moved.", "The crystal has an inversion, which with time reversal keeps every level twofold, so no band's spins are split.", "The remaining notes are on the crystal's structure and ground state.", "The gap in r²SCAN is typically 20 to 30% too narrow, by our tests."], "values": {"r²SCAN_gap_without_the_coupling_eV": 3.81, "r²SCAN_gap_with_the_coupling_eV": 3.79, "valence_top_at": "L", "conduction_bottom_at": "Γ", "valence_spin_splitting_meV": 0, "valence_spin_splitting_coefficient_α_eV_Å": 0, "conduction_spin_splitting_meV": 0, "conduction_spin_splitting_coefficient_α_eV_Å": 0}, "structure": {"cell": {"a": 6.299, "c": 7.921}, "sites": [["Cs", "1a", 0, 0, 0], ["Cs", "2d", "1/3", "2/3", 0.3168], ["Ac", "1b", 0, 0, 0.5], ["As", "2d", "1/3", "2/3", 0.7796], ["O", "6i", 0.188, 0.812, 0.6803]], "relaxed_in": "r²SCAN", "starting_structure": "a calculated one from the Alexandria database"}, "ground_state": {"method": "r²SCAN", "program": "dft", "energy_above_hull_meV_per_atom": 0, "magnetic_order": "none"}, "notes_on_the_results": {"notes": ["Without the coupling, neither edge is a threefold level that lies clear of the other bands, so no split-off energy is given."]}, "run_times": {"this_property": ["r²SCAN+SOC single point with band energies (12 atoms, 36 k-points, with a search for the band edges over many further k-points): 4.1 min on 16 vCPUs (Intel Xeon)."]}}